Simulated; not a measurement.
{"formula": "Li5Mn3Cr2O10", "space_group": "P-1", "property": "effective masses", "method": {"name": "r²SCAN+U without spin–orbit coupling or phonons, as the bare bands' conductivity masses, averaged over each edge's carriers at 300 K", "program": "The DFT code and BoltzTraP2 26.3.1"}, "notes": ["A carrier's mass is the harmonic mean over directions.", "The distance to the next band is the least at one k-point, among the states within 0.1 eV of the edge.", "The moments are held in their order, which a real crystal may have lost at 300 K. Another order, even of nearly the same energy, can halve or double a heavy mass.", "These masses can depend strongly on the U, and with the same U two codes differed by a quarter in one of our tests. Real carriers in such a crystal may hop as small polarons, which are left out.", "The remaining notes are on the crystal's structure and ground state.", "In our tests on oxides, the gap in r²SCAN with a U missed measured ones by 0.5 eV on average, and was about as often too wide as too narrow.", "r²SCAN+U can choose the wrong magnetic order, or give one to a crystal that really has none."], "caution": "Some of these results are doubtful; see the notes after them.", "structure": {"cell": {"a": 5.127, "b": 5.135, "c": 7.636, "alpha": 104.16, "beta": 108.24, "gamma": 99.49}, "sites": [["Li", "1a", 0, 0, 0], ["Li", "2i", 0.2253, 0.1085, 0.7244], ["Li", "2i", 0.425, 0.7059, 0.9192], ["Mn", "1g", 0, 0.5, 0.5], ["Mn", "2i", 0.3926, 0.1938, 0.395], ["Cr", "2i", 0.1927, 0.601, 0.1926], ["O", "2i", 0.029, 0.2698, 0.2677], ["O", "2i", 0.1857, 0.3667, 0.9492], ["O", "2i", 0.2132, 0.8235, 0.4605], ["O", "2i", 0.3832, 0.9507, 0.1631], ["O", "2i", 0.4148, 0.4269, 0.645]], "relaxed_in": "r²SCAN+U (U = 1.7 eV on Mn and 1 eV on Cr)", "starting_structure": "a calculated one from the Alexandria database"}, "values": {"electron_mass_mₑ": 5.4, "electron_masses_by_direction_mₑ": {"at 3° from [110]": 2.3, "at 4° from [101]": 9.9, "at 23° from [1−1−1]": 48}, "electron_density_of_states_mass_mₑ": 7.6, "effective_density_of_conduction_states_at_300_K_per_cm3": 5.2e+20, "distance_to_the_next_conduction_band_of_its_spin_eV": 0.33, "hole_mass_mₑ": 11, "hole_masses_by_direction_mₑ": {"at 21° from [101]": 6.0, "at 13° from [110]": 12, "at 10° from [1−1−1]": 38}, "hole_density_of_states_mass_mₑ": 16, "effective_density_of_valence_states_at_300_K_per_cm3": 1.5e+21, "distance_to_the_next_valence_band_of_its_spin_eV": 0.0}, "ground_state": {"method": "r²SCAN+U", "program": "dft", "energy_above_hull_meV_per_atom": 42, "magnetic_order": "antiferromagnetic"}, "notes_on_the_results": {"notes": ["The gap of these bands, 1.41 eV, is well under HSE06's, 2.79, but HSE06 can overstate the gaps of such compounds, so either may be the nearer.", "The magnetic cell is twice as large as the crystal's primitive cell. That folds the bands, so the next band can be the same one, brought from another wavevector.", "A check of the slopes at some points suggests that the interpolation makes the holes about 8% too heavy."], "on_the_method": {"known_error": "We have no test on magnets or on bands as narrow as its electrons' and holes', whose masses depend strongly on the functional and the U, and whose real carriers often hop as small polarons."}}, "run_times": {"this_property": ["r²SCAN+U single point with band energies, 6 runs (40 atoms, 120 k-points, spin-polarised): from 79 s (bands at 1 k-point) to 4.0 min (bands at 293 k-points) on 16 vCPUs (Intel Xeon), summing to 18 min.", "BoltzTraP2, band interpolation and Boltzmann transport (40 atoms, 22 bands, 474 irreducible k-points): 14 s on 4 vCPUs (AMD EPYC).", "Together these used 4.8 vCPU-hours."]}}